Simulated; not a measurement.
{"material": "amorphous Hf₀.₆Be₀.₄O₁.₆ on 4H-SiC", "family": "amorphous insulators on GaN and silicon carbide", "design": {"channel": "4H-SiC", "host": "Hf", "guest": "Be", "share": 0.4, "nitrogen": 0}, "what": "one periodic stack of amorphous Hf₀.₆Be₀.₄O₁.₆ and 4H-SiC(0001), with two interfaces", "formula": "Be16Hf24C120H24O76Si120", "method": "Quenched from the melt with the learned potential PET-MAD, and partly relaxed in r²SCAN with the channel's inner planes held. The barriers use this stack's line-up, HSE06 edges for the channel, and dielectric-dependent PBE0 edges for the vibrating glass. The channel is two mirrored halves, whose backs are capped with hydrogen and face each other across a gap.", "check_against_measurements": {"summary": "Barriers for holes were compared with 18 photoemission values from three groups, mostly of simple oxides on GaN. A change of insulator within one group's values was 0.63 eV off, against 1.03 eV for predicting no change, but among the metal oxides alone it was hardly better than predicting no change. Barriers for electrons failed the same check (1.6 eV off, no better than no change), and oxynitrides, the interface's own dipole and the other properties are unchecked.", "properties": {"barrier for holes": {"bar": "missed, with an error in a change of 0.63 eV, where 0.5 was allowed and predicting no change gives 1.03", "least_change_taken_as_resolved": "0.65 eV"}}, "failed": {"barrier for electrons": "an error in a change of 1.63 eV, against a bar of 0.50 and 1.60 for predicting no change"}}, "known_limit": "Against 12 measured cases on GaN and SiC, ten of this method's conduction edges were within about 0.8 eV, as often high as low. MgO's was about 3 eV too low, and that of an oxide of Al and Ti 1.5 eV too high. So a change in the barrier for electrons between insulators was no better than predicting none.", "caveats": ["By our own rule, a cell is partly crystallised if its cations' strongest Bragg peak is over half a perfect crystal's. Glassy ones have 0.15 to 0.4 of it, and some lie between.", "The hybrid's gaps of these glasses can miss those of real films by about 2 eV either way. Silica's is 9.9 eV against a measured 8.9 (Afanas'ev and Stesmans, 2000), and MgO's barriers on GaN are 2.3 eV for holes and 0.1 for electrons, against a measured 1.2 and 2.8 (Supardan and colleagues, 2019)."], "against_photoemission": "This very pair wasn't compared. In the check's HfO₂ on 4H-SiC, the insulator's conduction edge over the channel's valence edge is 0.23 eV above one group's measured value, and the barrier for holes is 0.57 eV above one group's measured value. This design may miss by another amount.", "quench_ps": 14.1, "partly_crystallised": false, "strongest_bragg_peak_of_the_cations": 0.252, "barriers_ev": {"electrons": 1.017, "holes": 2.167}, "r2scan_gap_at_one_k_point_ev": 2.949, "largest_force_left_ev_angstrom": 0.105, "structure_from_learned_potential": {"lattice_angstrom": [[9.228, 5.328, 0.0], [-9.228, 5.328, 0.0], [0.0, 0.0, 43.003]], "sites_fractional": [["Si", 0.0014, 0.5036, 0.6372], ["Si", 0.1644, 0.832, 0.6366], ["Si", 0.0084, 0.0093, 0.6388], ["Si", 0.1698, 0.3332, 0.6352], ["Si", 0.3296, 0.665, 0.638], ["Si", 0.3385, 0.1724, 0.634], ["Si", 0.5032, 0.5065, 0.6366], ["Si", 0.6666, 0.835, 0.64], ["Si", 0.4974, 0.999, 0.6391], ["Si", 0.6658, 0.3373, 0.6377], ["Si", 0.8333, 0.6701, 0.6372], ["Si", 0.8337, 0.1663, 0.639], ["C", 0.1662, 0.6678, 0.6217], ["C", 0.334, 0.0003, 0.6231], ["C", 0.1699, 0.168, 0.6206], ["C", 0.3344, 0.5022, 0.6223], ["C", 0.5, 0.834, 0.6244], ["C", 0.5034, 0.3392, 0.6214], ["C", 0.6693, 0.6728, 0.6226], ["C", 0.8352, 0.0011, 0.6247], ["C", 0.6663, 0.1669, 0.6247], ["C", 0.8341, 0.5023, 0.6231], ["C", 0.0007, 0.8379, 0.6234], ["C", 0.9995, 0.3339, 0.6237], ["Si", 0.1665, 0.6667, 0.5785], ["Si", 0.3336, 0.9995, 0.5787], ["Si", 0.1668, 0.1664, 0.5778], ["Si", 0.3336, 0.5005, 0.5786], ["Si", 0.5002, 0.8335, 0.5796], ["Si", 0.5008, 0.3348, 0.5781], ["Si", 0.6672, 0.6684, 0.5789], ["Si", 0.8335, 0.9998, 0.5797], ["Si", 0.6666, 0.1663, 0.5796], ["Si", 0.8334, 0.5004, 0.579], ["Si", 0.9999, 0.8344, 0.5791], ["Si", 0.9994, 0.3332, 0.5791], ["C", 0.1667, 0.5, 0.5642], ["C", 0.3333, 0.8333, 0.5642], ["C", 0.1667, 1.0, 0.5642], ["C", 0.3333, 0.3333, 0.5642], ["C", 0.5, 0.6667, 0.5642], ["C", 0.5, 0.1667, 0.5642], ["C", 0.6667, 0.5, 0.5642], ["C", 0.8333, 0.8333, 0.5642], ["C", 0.6667, 1.0, 0.5642], ["C", 0.8333, 0.3333, 0.5642], ["C", 0.0, 0.6667, 0.5642], ["C", 0.0, 0.1667, 0.5642], ["Si", 0.1667, 0.5, 0.5202], ["Si", 0.3333, 0.8333, 0.5202], ["Si", 0.1667, 1.0, 0.5202], ["Si", 0.3333, 0.3333, 0.5202], ["Si", 0.5, 0.6667, 0.5202], ["Si", 0.5, 0.1667, 0.5202], ["Si", 0.6667, 0.5, 0.5202], ["Si", 0.8333, 0.8333, 0.5202], ["Si", 0.6667, 1.0, 0.5202], ["Si", 0.8333, 0.3333, 0.5202], ["Si", 0.0, 0.6667, 0.5202], ["Si", 0.0, 0.1667, 0.5202], ["C", 0.1667, 0.6667, 0.5055], ["C", 0.3333, 0.0, 0.5055], ["C", 0.1667, 0.1667, 0.5055], ["C", 0.3333, 0.5, 0.5055], ["C", 0.5, 0.8333, 0.5055], ["C", 0.5, 0.3333, 0.5055], ["C", 0.6667, 0.6667, 0.5055], ["C", 0.8333, 0.0, 0.5055], ["C", 0.6667, 0.1667, 0.5055], ["C", 0.8333, 0.5, 0.5055], ["C", 0.0, 0.8333, 0.5055], ["C", 0.0, 0.3333, 0.5055], ["Si", 0.1667, 0.6667, 0.4616], ["Si", 0.3333, 0.0, 0.4616], ["Si", 0.1667, 0.1667, 0.4616], ["Si", 0.3333, 0.5, 0.4616], ["Si", 0.5, 0.8333, 0.4616], ["Si", 0.5, 0.3333, 0.4616], ["Si", 0.6667, 0.6667, 0.4616], ["Si", 0.8333, 0.0, 0.4616], ["Si", 0.6667, 0.1667, 0.4616], ["Si", 0.8333, 0.5, 0.4616], ["Si", 0.0, 0.8333, 0.4616], ["Si", 0.0, 0.3333, 0.4616], ["C", 1.0, 0.5, 0.4471], ["C", 0.1667, 0.8333, 0.4471], ["C", 0.0, 0.0, 0.4471], ["C", 0.1667, 0.3333, 0.4471], ["C", 0.3333, 0.6667, 0.4471], ["C", 0.3333, 0.1667, 0.4471], ["C", 0.5, 0.5, 0.4471], ["C", 0.6667, 0.8333, 0.4471], ["C", 0.5, 1.0, 0.4471], ["C", 0.6667, 0.3333, 0.4471], ["C", 0.8333, 0.6667, 0.4471], ["C", 0.8333, 0.1667, 0.4471], ["Si", 1.0, 0.5, 0.4031], ["Si", 0.1667, 0.8333, 0.4031], ["Si", 0.0, 0.0, 0.4031], ["Si", 0.1667, 0.3333, 0.4031], ["Si", 0.3333, 0.6667, 0.4031], ["Si", 0.3333, 0.1667, 0.4031], ["Si", 0.5, 0.5, 0.4031], ["Si", 0.6667, 0.8333, 0.4031], ["Si", 0.5, 1.0, 0.4031], ["Si", 0.6667, 0.3333, 0.4031], ["Si", 0.8333, 0.6667, 0.4031], ["Si", 0.8333, 0.1667, 0.4031], ["C", 0.1667, 0.6667, 0.3884], ["C", 0.3333, 0.0, 0.3884], ["C", 0.1667, 0.1667, 0.3884], ["C", 0.3333, 0.5, 0.3884], ["C", 0.5, 0.8333, 0.3884], ["C", 0.5, 0.3333, 0.3884], ["C", 0.6667, 0.6667, 0.3884], ["C", 0.8333, 0.0, 0.3884], ["C", 0.6667, 0.1667, 0.3884], ["C", 0.8333, 0.5, 0.3884], ["C", 0.0, 0.8333, 0.3884], ["C", 0.0, 0.3333, 0.3884], ["H", 0.1667, 0.6667, 0.3635], ["H", 0.3333, 0.0, 0.3635], ["H", 0.1667, 0.1667, 0.3635], ["H", 0.3333, 0.5, 0.3635], ["H", 0.5, 0.8333, 0.3635], ["H", 0.5, 0.3333, 0.3635], ["H", 0.6667, 0.6667, 0.3635], ["H", 0.8333, 0.0, 0.3635], ["H", 0.6667, 0.1667, 0.3635], ["H", 0.8333, 0.5, 0.3635], ["H", 0.0, 0.8333, 0.3635], ["H", 0.0, 0.3333, 0.3635], ["Si", 0.0033, 0.4982, 0.9972], ["Si", 0.1651, 0.8341, 0.9998], ["Si", 0.0023, 0.0072, 0.0017], ["Si", 0.1644, 0.3351, 0.0018], ["Si", 0.3342, 0.6732, 0.9978], ["Si", 0.3318, 0.1717, 0.0002], ["Si", 0.4982, 0.5067, 0.0009], ["Si", 0.6639, 0.834, 0.0005], ["Si", 0.4976, 0.0047, 0.9983], ["Si", 0.6679, 0.3443, 0.9985], ["Si", 0.8322, 0.6731, 0.0011], ["Si", 0.8275, 0.1691, 0.998], ["C", 0.1666, 0.6674, 0.0134], ["C", 0.332, 0.0031, 0.0138], ["C", 0.1669, 0.1707, 0.016], ["C", 0.3313, 0.5051, 0.014], ["C", 0.4993, 0.8383, 0.0139], ["C", 0.4998, 0.3389, 0.0141], ["C", 0.6652, 0.67, 0.0162], ["C", 0.831, 0.0028, 0.0136], ["C", 0.6637, 0.1724, 0.0129], ["C", 0.8378, 0.506, 0.0132], ["C", 0.0002, 0.838, 0.0145], ["C", 0.9956, 0.3314, 0.0145], ["Si", 0.1667, 0.6662, 0.0578], ["Si", 0.3335, 0.0005, 0.0581], ["Si", 0.1667, 0.1673, 0.0593], ["Si", 0.3331, 0.5015, 0.0584], ["Si", 0.4995, 0.8341, 0.0581], ["Si", 0.5003, 0.3343, 0.0583], ["Si", 0.6663, 0.6671, 0.0592], ["Si", 0.8327, 0.0008, 0.0583], ["Si", 0.6661, 0.1679, 0.0577], ["Si", 0.8345, 0.5008, 0.0578], ["Si", 0.0001, 0.8339, 0.0587], ["Si", 0.9985, 0.3328, 0.0583], ["C", 0.1667, 0.5, 0.0731], ["C", 0.3333, 0.8333, 0.0731], ["C", 0.1667, 1.0, 0.0731], ["C", 0.3333, 0.3333, 0.0731], ["C", 0.5, 0.6667, 0.0731], ["C", 0.5, 0.1667, 0.0731], ["C", 0.6667, 0.5, 0.0731], ["C", 0.8333, 0.8333, 0.0731], ["C", 0.6667, 1.0, 0.0731], ["C", 0.8333, 0.3333, 0.0731], ["C", 0.0, 0.6667, 0.0731], ["C", 0.0, 0.1667, 0.0731], ["Si", 0.1667, 0.5, 0.1171], ["Si", 0.3333, 0.8333, 0.1171], ["Si", 0.1667, 1.0, 0.1171], ["Si", 0.3333, 0.3333, 0.1171], ["Si", 0.5, 0.6667, 0.1171], ["Si", 0.5, 0.1667, 0.1171], ["Si", 0.6667, 0.5, 0.1171], ["Si", 0.8333, 0.8333, 0.1171], ["Si", 0.6667, 1.0, 0.1171], ["Si", 0.8333, 0.3333, 0.1171], ["Si", 0.0, 0.6667, 0.1171], ["Si", 0.0, 0.1667, 0.1171], ["C", 0.1667, 0.6667, 0.1318], ["C", 0.3333, 0.0, 0.1318], ["C", 0.1667, 0.1667, 0.1318], ["C", 0.3333, 0.5, 0.1318], ["C", 0.5, 0.8333, 0.1318], ["C", 0.5, 0.3333, 0.1318], ["C", 0.6667, 0.6667, 0.1318], ["C", 0.8333, 0.0, 0.1318], ["C", 0.6667, 0.1667, 0.1318], ["C", 0.8333, 0.5, 0.1318], ["C", 0.0, 0.8333, 0.1318], ["C", 0.0, 0.3333, 0.1318], ["Si", 0.1667, 0.6667, 0.1757], ["Si", 0.3333, 0.0, 0.1757], ["Si", 0.1667, 0.1667, 0.1757], ["Si", 0.3333, 0.5, 0.1757], ["Si", 0.5, 0.8333, 0.1757], ["Si", 0.5, 0.3333, 0.1757], ["Si", 0.6667, 0.6667, 0.1757], ["Si", 0.8333, 0.0, 0.1757], ["Si", 0.6667, 0.1667, 0.1757], ["Si", 0.8333, 0.5, 0.1757], ["Si", 0.0, 0.8333, 0.1757], ["Si", 0.0, 0.3333, 0.1757], ["C", 1.0, 0.5, 0.1902], ["C", 0.1667, 0.8333, 0.1902], ["C", 0.0, 0.0, 0.1902], ["C", 0.1667, 0.3333, 0.1902], ["C", 0.3333, 0.6667, 0.1902], ["C", 0.3333, 0.1667, 0.1902], ["C", 0.5, 0.5, 0.1902], ["C", 0.6667, 0.8333, 0.1902], ["C", 0.5, 1.0, 0.1902], ["C", 0.6667, 0.3333, 0.1902], ["C", 0.8333, 0.6667, 0.1902], ["C", 0.8333, 0.1667, 0.1902], ["Si", 1.0, 0.5, 0.2342], ["Si", 0.1667, 0.8333, 0.2342], ["Si", 0.0, 0.0, 0.2342], ["Si", 0.1667, 0.3333, 0.2342], ["Si", 0.3333, 0.6667, 0.2342], ["Si", 0.3333, 0.1667, 0.2342], ["Si", 0.5, 0.5, 0.2342], ["Si", 0.6667, 0.8333, 0.2342], ["Si", 0.5, 1.0, 0.2342], ["Si", 0.6667, 0.3333, 0.2342], ["Si", 0.8333, 0.6667, 0.2342], ["Si", 0.8333, 0.1667, 0.2342], ["C", 0.1667, 0.6667, 0.2489], ["C", 0.3333, 0.0, 0.2489], ["C", 0.1667, 0.1667, 0.2489], ["C", 0.3333, 0.5, 0.2489], ["C", 0.5, 0.8333, 0.2489], ["C", 0.5, 0.3333, 0.2489], ["C", 0.6667, 0.6667, 0.2489], ["C", 0.8333, 0.0, 0.2489], ["C", 0.6667, 0.1667, 0.2489], ["C", 0.8333, 0.5, 0.2489], ["C", 0.0, 0.8333, 0.2489], ["C", 0.0, 0.3333, 0.2489], ["H", 0.1667, 0.6667, 0.2738], ["H", 0.3333, 0.0, 0.2738], ["H", 0.1667, 0.1667, 0.2738], ["H", 0.3333, 0.5, 0.2738], ["H", 0.5, 0.8333, 0.2738], ["H", 0.5, 0.3333, 0.2738], ["H", 0.6667, 0.6667, 0.2738], ["H", 0.8333, 0.0, 0.2738], ["H", 0.6667, 0.1667, 0.2738], ["H", 0.8333, 0.5, 0.2738], ["H", 0.0, 0.8333, 0.2738], ["H", 0.0, 0.3333, 0.2738], ["Be", 0.2109, 0.1912, 0.6852], ["Hf", 0.7677, 0.3078, 0.7644], ["Hf", 0.854, 0.8703, 0.9355], ["O", 0.7976, 0.656, 0.7331], ["Be", 0.6955, 0.3791, 0.9229], ["O", 0.6323, 0.1923, 0.7271], ["Hf", 0.259, 0.334, 0.8237], ["Hf", 0.5343, 0.5225, 0.8867], ["Be", 0.839, 0.005, 0.7566], ["O", 0.5428, 0.2628, 0.8421], ["O", 0.0082, 0.0168, 0.9627], ["O", 0.2227, 0.2283, 0.7235], ["O", 0.1726, 0.3127, 0.6726], ["O", 0.8562, 0.0226, 0.7935], ["O", 0.3689, 0.3229, 0.9024], ["O", 0.0748, 0.8577, 0.8554], ["Hf", 0.6266, 0.6536, 0.7098], ["O", 0.5789, 0.2152, 0.9097], ["O", 0.4513, 0.4492, 0.845], ["O", 0.4938, 0.003, 0.9597], ["O", 0.9543, 0.4801, 0.8526], ["O", 0.6621, 0.8357, 0.6792], ["O", 0.3435, 0.186, 0.6724], ["O", 0.6864, 0.871, 0.7419], ["Hf", 0.4077, 0.1622, 0.8797], ["O", 0.7937, 0.486, 0.7937], ["Hf", 0.966, 0.648, 0.7072], ["O", 0.0245, 0.2119, 0.8365], ["Hf", 0.3191, 0.4299, 0.7484], ["O", 0.4633, 0.8838, 0.7359], ["O", 0.7207, 0.5661, 0.8571], ["O", 0.1681, 0.6543, 0.7225], ["O", 0.5146, 0.5338, 0.9626], ["Hf", 0.4992, 0.2577, 0.7086], ["Hf", 0.603, 0.4479, 0.8138], ["O", 0.1645, 0.8245, 0.9622], ["Be", 0.51, 0.7887, 0.887], ["O", 0.7702, 0.9729, 0.9104], ["Hf", 0.4785, 0.081, 0.8133], ["O", 0.6716, 0.3812, 0.9611], ["O", 0.3093, 0.6534, 0.6753], ["Be", 0.5072, 0.7781, 0.7557], ["O", 0.5699, 0.257, 0.7838], ["Be", 0.1689, 0.5505, 0.6944], ["O", 0.627, 0.0273, 0.8127], ["O", 0.6581, 0.8201, 0.9616], ["O", 0.4531, 0.6307, 0.7345], ["Be", 0.2075, 0.8078, 0.7988], ["O", 0.4861, 0.9916, 0.6783], ["O", 0.512, 0.6724, 0.9094], ["Be", 0.0875, 0.9204, 0.8928], ["Be", 0.0491, 0.3646, 0.9435], ["Be", 0.4999, 0.6761, 0.9475], ["O", 0.1719, 0.7338, 0.8905], ["Be", 0.2257, 0.8289, 0.8576], ["O", 0.851, 0.9416, 0.8501], ["Hf", 0.1601, 0.0337, 0.7549], ["O", 0.0181, 0.4752, 0.9602], ["O", 0.0123, 0.5161, 0.6755], ["O", 0.7898, 0.1967, 0.883], ["O", 0.1773, 0.4838, 0.7732], ["O", 0.2536, 0.0028, 0.9087], ["Be", 0.3752, 0.6918, 0.826], ["O", 0.5153, 0.7606, 0.8518], ["Hf", 0.2896, 0.8392, 0.9272], ["Hf", 0.2952, 0.8685, 0.7119], ["O", 0.8099, 0.6804, 0.9631], ["Hf", 0.9275, 0.1241, 0.8808], ["O", 0.2489, 0.5156, 0.8321], ["Hf", 0.8816, 0.6868, 0.7761], ["O", 0.1236, 0.4101, 0.7194], ["O", 0.7136, 0.6837, 0.7999], ["O", 0.9768, 0.0281, 0.7379], ["Hf", 0.1958, 0.2048, 0.9312], ["O", 0.3576, 0.6878, 0.9591], ["O", 0.335, 0.0639, 0.7272], ["O", 0.2354, 0.1591, 0.8496], ["O", 0.0441, 0.0419, 0.9029], ["O", 0.8108, 0.166, 0.9597], ["O", 0.0661, 0.6724, 0.7879], ["O", 0.2922, 0.9666, 0.7881], ["O", 0.1682, 0.1691, 0.7904], ["Hf", 0.0424, 0.005, 0.8276], ["O", 0.3171, 0.1805, 0.9629], ["Hf", 0.6504, 0.0126, 0.7124], ["O", 0.3703, 0.9889, 0.8545], ["Be", 0.6624, 0.5302, 0.952], ["O", 0.1542, 0.8197, 0.6748], ["O", 0.9164, 0.4789, 0.7394], ["Hf", 0.6675, 0.8575, 0.8166], ["O", 0.1583, 0.328, 0.9633], ["O", 0.6497, 0.3378, 0.6751], ["O", 0.0428, 0.0483, 0.6765], ["O", 0.832, 0.1517, 0.6782], ["O", 0.0855, 0.8304, 0.7331], ["Be", 0.9139, 0.1758, 0.8079], ["Hf", 0.9096, 0.6222, 0.8791], ["O", 0.6669, 0.5133, 0.9162], ["Hf", 0.0754, 0.5156, 0.8131], ["O", 0.9401, 0.7821, 0.908], ["Be", 0.0944, 0.508, 0.7439], ["O", 0.0592, 0.2883, 0.9118], ["O", 0.8332, 0.152, 0.74], ["O", 0.9067, 0.3081, 0.7966], ["O", 0.8502, 0.4468, 0.9054], ["O", 0.0141, 0.8902, 0.7894], ["O", 0.5141, 0.4296, 0.729], ["O", 0.5174, 0.5266, 0.6739], ["O", 0.486, 0.9022, 0.9046], ["Be", 0.8676, 0.3621, 0.8788], ["O", 0.4133, 0.4158, 0.7883], ["Hf", 0.656, 0.0811, 0.9246], ["Hf", 0.0049, 0.1941, 0.7093], ["O", 0.4782, 0.7478, 0.7926], ["O", 0.2512, 0.7457, 0.8275], ["O", 0.8322, 0.6702, 0.6754]]}, "structure_after_r2scan": {"lattice_angstrom": [[9.228, 5.328, 0.0], [-9.228, 5.328, 0.0], [0.0, 0.0, 43.003]], "sites_fractional": [["Si", 0.0006, 0.4994, 0.6371], ["Si", 0.1627, 0.8279, 0.637], ["Si", 0.0072, 0.0055, 0.6386], ["Si", 0.1694, 0.3297, 0.6355], ["Si", 0.3284, 0.6616, 0.6381], ["Si", 0.3376, 0.1685, 0.6342], ["Si", 0.5017, 0.5027, 0.6368], ["Si", 0.6655, 0.8312, 0.6397], ["Si", 0.4963, 0.9949, 0.639], ["Si", 0.6647, 0.3332, 0.6378], ["Si", 0.8319, 0.6662, 0.6373], ["Si", 0.8325, 0.1623, 0.639], ["C", 0.1654, 0.6647, 0.6218], ["C", 0.3326, 0.9967, 0.6234], ["C", 0.1694, 0.1651, 0.6207], ["C", 0.3333, 0.4992, 0.6224], ["C", 0.4988, 0.8306, 0.6244], ["C", 0.5024, 0.3357, 0.6217], ["C", 0.6681, 0.669, 0.6227], ["C", 0.8343, 0.9979, 0.6245], ["C", 0.6655, 0.1636, 0.6248], ["C", 0.8331, 0.4989, 0.6233], ["C", 0.9995, 0.8344, 0.6237], ["C", 0.999, 0.3303, 0.6239], ["Si", 0.1664, 0.6662, 0.5786], ["Si", 0.3332, 0.9988, 0.5789], ["Si", 0.1669, 0.1661, 0.5778], ["Si", 0.3334, 0.5, 0.5787], ["Si", 0.4998, 0.8327, 0.5796], ["Si", 0.5006, 0.3343, 0.5783], ["Si", 0.6671, 0.6677, 0.5789], ["Si", 0.8334, 0.9991, 0.5796], ["Si", 0.6664, 0.1657, 0.5796], ["Si", 0.8332, 0.4997, 0.5791], ["Si", 0.9997, 0.8338, 0.5792], ["Si", 0.9993, 0.3325, 0.5792], ["C", 0.1667, 0.5, 0.5642], ["C", 0.3333, 0.8333, 0.5642], ["C", 0.1667, 1.0, 0.5642], ["C", 0.3333, 0.3333, 0.5642], ["C", 0.5, 0.6667, 0.5642], ["C", 0.5, 0.1667, 0.5642], ["C", 0.6667, 0.5, 0.5642], ["C", 0.8333, 0.8333, 0.5642], ["C", 0.6667, 1.0, 0.5642], ["C", 0.8333, 0.3333, 0.5642], ["C", 0.0, 0.6667, 0.5642], ["C", 0.0, 0.1667, 0.5642], ["Si", 0.1667, 0.5, 0.5202], ["Si", 0.3333, 0.8333, 0.5202], ["Si", 0.1667, 1.0, 0.5202], ["Si", 0.3333, 0.3333, 0.5202], ["Si", 0.5, 0.6667, 0.5202], ["Si", 0.5, 0.1667, 0.5202], ["Si", 0.6667, 0.5, 0.5202], ["Si", 0.8333, 0.8333, 0.5202], ["Si", 0.6667, 1.0, 0.5202], ["Si", 0.8333, 0.3333, 0.5202], ["Si", 0.0, 0.6667, 0.5202], ["Si", 0.0, 0.1667, 0.5202], ["C", 0.1667, 0.6667, 0.5055], ["C", 0.3333, 0.0, 0.5055], ["C", 0.1667, 0.1667, 0.5055], ["C", 0.3333, 0.5, 0.5055], ["C", 0.5, 0.8333, 0.5055], ["C", 0.5, 0.3333, 0.5055], ["C", 0.6667, 0.6667, 0.5055], ["C", 0.8333, 0.0, 0.5055], ["C", 0.6667, 0.1667, 0.5055], ["C", 0.8333, 0.5, 0.5055], ["C", 0.0, 0.8333, 0.5055], ["C", 0.0, 0.3333, 0.5055], ["Si", 0.1667, 0.6667, 0.4616], ["Si", 0.3333, 0.0, 0.4616], ["Si", 0.1667, 0.1667, 0.4616], ["Si", 0.3333, 0.5, 0.4616], ["Si", 0.5, 0.8333, 0.4616], ["Si", 0.5, 0.3333, 0.4616], ["Si", 0.6667, 0.6667, 0.4616], ["Si", 0.8333, 0.0, 0.4616], ["Si", 0.6667, 0.1667, 0.4616], ["Si", 0.8333, 0.5, 0.4616], ["Si", 0.0, 0.8333, 0.4616], ["Si", 0.0, 0.3333, 0.4616], ["C", 1.0, 0.5, 0.4471], ["C", 0.1667, 0.8333, 0.4471], ["C", 0.0, 0.0, 0.4471], ["C", 0.1667, 0.3333, 0.4471], ["C", 0.3333, 0.6667, 0.4471], ["C", 0.3333, 0.1667, 0.4471], ["C", 0.5, 0.5, 0.4471], ["C", 0.6667, 0.8333, 0.4471], ["C", 0.5, 1.0, 0.4471], ["C", 0.6667, 0.3333, 0.4471], ["C", 0.8333, 0.6667, 0.4471], ["C", 0.8333, 0.1667, 0.4471], ["Si", 1.0, 0.5, 0.4031], ["Si", 0.1667, 0.8333, 0.4031], ["Si", 0.0, 0.0, 0.4031], ["Si", 0.1667, 0.3333, 0.4031], ["Si", 0.3333, 0.6667, 0.4031], ["Si", 0.3333, 0.1667, 0.4031], ["Si", 0.5, 0.5, 0.4031], ["Si", 0.6667, 0.8333, 0.4031], ["Si", 0.5, 1.0, 0.4031], ["Si", 0.6667, 0.3333, 0.4031], ["Si", 0.8333, 0.6667, 0.4031], ["Si", 0.8333, 0.1667, 0.4031], ["C", 0.1667, 0.6667, 0.3884], ["C", 0.3333, 0.0, 0.3884], ["C", 0.1667, 0.1667, 0.3884], ["C", 0.3333, 0.5, 0.3884], ["C", 0.5, 0.8333, 0.3884], ["C", 0.5, 0.3333, 0.3884], ["C", 0.6667, 0.6667, 0.3884], ["C", 0.8333, 0.0, 0.3884], ["C", 0.6667, 0.1667, 0.3884], ["C", 0.8333, 0.5, 0.3884], ["C", 0.0, 0.8333, 0.3884], ["C", 0.0, 0.3333, 0.3884], ["H", 0.1667, 0.6667, 0.3635], ["H", 0.3333, 0.0, 0.3635], ["H", 0.1667, 0.1667, 0.3635], ["H", 0.3333, 0.5, 0.3635], ["H", 0.5, 0.8333, 0.3635], ["H", 0.5, 0.3333, 0.3635], ["H", 0.6667, 0.6667, 0.3635], ["H", 0.8333, 0.0, 0.3635], ["H", 0.6667, 0.1667, 0.3635], ["H", 0.8333, 0.5, 0.3635], ["H", 0.0, 0.8333, 0.3635], ["H", 0.0, 0.3333, 0.3635], ["Si", 0.0047, 0.4952, 0.997], ["Si", 0.1657, 0.831, 0.9998], ["Si", 0.0018, 0.0033, 0.0016], ["Si", 0.1651, 0.3319, 0.0015], ["Si", 0.3351, 0.6699, 0.9982], ["Si", 0.3318, 0.1684, 0.0001], ["Si", 0.4989, 0.5033, 0.0012], ["Si", 0.6647, 0.8313, 0.0006], ["Si", 0.4978, 0.0012, 0.9984], ["Si", 0.6677, 0.3404, 0.9987], ["Si", 0.8319, 0.6689, 0.0012], ["Si", 0.8276, 0.1655, 0.9982], ["C", 0.1671, 0.6647, 0.0135], ["C", 0.3323, 0.0005, 0.0138], ["C", 0.1666, 0.1676, 0.0158], ["C", 0.3316, 0.5018, 0.0141], ["C", 0.5001, 0.8356, 0.014], ["C", 0.4997, 0.3355, 0.0143], ["C", 0.6657, 0.6673, 0.0164], ["C", 0.8316, 0.0003, 0.0137], ["C", 0.664, 0.1696, 0.0129], ["C", 0.8384, 0.5027, 0.0131], ["C", 0.0004, 0.8348, 0.0144], ["C", 0.9964, 0.3287, 0.0144], ["Si", 0.1668, 0.6657, 0.0578], ["Si", 0.3335, 0.0, 0.058], ["Si", 0.1665, 0.1666, 0.0591], ["Si", 0.333, 0.5007, 0.0584], ["Si", 0.4997, 0.8337, 0.0581], ["Si", 0.5001, 0.3336, 0.0583], ["Si", 0.6663, 0.6667, 0.0592], ["Si", 0.8328, 0.0002, 0.0582], ["Si", 0.666, 0.1673, 0.0577], ["Si", 0.8348, 0.5003, 0.0577], ["Si", 0.0001, 0.8333, 0.0585], ["Si", 0.9987, 0.3322, 0.0582], ["C", 0.1667, 0.5, 0.0731], ["C", 0.3333, 0.8333, 0.0731], ["C", 0.1667, 1.0, 0.0731], ["C", 0.3333, 0.3333, 0.0731], ["C", 0.5, 0.6667, 0.0731], ["C", 0.5, 0.1667, 0.0731], ["C", 0.6667, 0.5, 0.0731], ["C", 0.8333, 0.8333, 0.0731], ["C", 0.6667, 1.0, 0.0731], ["C", 0.8333, 0.3333, 0.0731], ["C", 0.0, 0.6667, 0.0731], ["C", 0.0, 0.1667, 0.0731], ["Si", 0.1667, 0.5, 0.1171], ["Si", 0.3333, 0.8333, 0.1171], ["Si", 0.1667, 1.0, 0.1171], ["Si", 0.3333, 0.3333, 0.1171], ["Si", 0.5, 0.6667, 0.1171], ["Si", 0.5, 0.1667, 0.1171], ["Si", 0.6667, 0.5, 0.1171], ["Si", 0.8333, 0.8333, 0.1171], ["Si", 0.6667, 1.0, 0.1171], ["Si", 0.8333, 0.3333, 0.1171], ["Si", 0.0, 0.6667, 0.1171], ["Si", 0.0, 0.1667, 0.1171], ["C", 0.1667, 0.6667, 0.1318], ["C", 0.3333, 0.0, 0.1318], ["C", 0.1667, 0.1667, 0.1318], ["C", 0.3333, 0.5, 0.1318], ["C", 0.5, 0.8333, 0.1318], ["C", 0.5, 0.3333, 0.1318], ["C", 0.6667, 0.6667, 0.1318], ["C", 0.8333, 0.0, 0.1318], ["C", 0.6667, 0.1667, 0.1318], ["C", 0.8333, 0.5, 0.1318], ["C", 0.0, 0.8333, 0.1318], ["C", 0.0, 0.3333, 0.1318], ["Si", 0.1667, 0.6667, 0.1757], ["Si", 0.3333, 0.0, 0.1757], ["Si", 0.1667, 0.1667, 0.1757], ["Si", 0.3333, 0.5, 0.1757], ["Si", 0.5, 0.8333, 0.1757], ["Si", 0.5, 0.3333, 0.1757], ["Si", 0.6667, 0.6667, 0.1757], ["Si", 0.8333, 0.0, 0.1757], ["Si", 0.6667, 0.1667, 0.1757], ["Si", 0.8333, 0.5, 0.1757], ["Si", 0.0, 0.8333, 0.1757], ["Si", 0.0, 0.3333, 0.1757], ["C", 1.0, 0.5, 0.1902], ["C", 0.1667, 0.8333, 0.1902], ["C", 0.0, 0.0, 0.1902], ["C", 0.1667, 0.3333, 0.1902], ["C", 0.3333, 0.6667, 0.1902], ["C", 0.3333, 0.1667, 0.1902], ["C", 0.5, 0.5, 0.1902], ["C", 0.6667, 0.8333, 0.1902], ["C", 0.5, 1.0, 0.1902], ["C", 0.6667, 0.3333, 0.1902], ["C", 0.8333, 0.6667, 0.1902], ["C", 0.8333, 0.1667, 0.1902], ["Si", 1.0, 0.5, 0.2342], ["Si", 0.1667, 0.8333, 0.2342], ["Si", 0.0, 0.0, 0.2342], ["Si", 0.1667, 0.3333, 0.2342], ["Si", 0.3333, 0.6667, 0.2342], ["Si", 0.3333, 0.1667, 0.2342], ["Si", 0.5, 0.5, 0.2342], ["Si", 0.6667, 0.8333, 0.2342], ["Si", 0.5, 1.0, 0.2342], ["Si", 0.6667, 0.3333, 0.2342], ["Si", 0.8333, 0.6667, 0.2342], ["Si", 0.8333, 0.1667, 0.2342], ["C", 0.1667, 0.6667, 0.2489], ["C", 0.3333, 0.0, 0.2489], ["C", 0.1667, 0.1667, 0.2489], ["C", 0.3333, 0.5, 0.2489], ["C", 0.5, 0.8333, 0.2489], ["C", 0.5, 0.3333, 0.2489], ["C", 0.6667, 0.6667, 0.2489], ["C", 0.8333, 0.0, 0.2489], ["C", 0.6667, 0.1667, 0.2489], ["C", 0.8333, 0.5, 0.2489], ["C", 0.0, 0.8333, 0.2489], ["C", 0.0, 0.3333, 0.2489], ["H", 0.1667, 0.6667, 0.2738], ["H", 0.3333, 0.0, 0.2738], ["H", 0.1667, 0.1667, 0.2738], ["H", 0.3333, 0.5, 0.2738], ["H", 0.5, 0.8333, 0.2738], ["H", 0.5, 0.3333, 0.2738], ["H", 0.6667, 0.6667, 0.2738], ["H", 0.8333, 0.0, 0.2738], ["H", 0.6667, 0.1667, 0.2738], ["H", 0.8333, 0.5, 0.2738], ["H", 0.0, 0.8333, 0.2738], ["H", 0.0, 0.3333, 0.2738], ["Be", 0.2107, 0.1865, 0.6854], ["Hf", 0.7666, 0.2923, 0.7643], ["Hf", 0.8537, 0.8595, 0.9353], ["O", 0.7946, 0.6396, 0.7331], ["Be", 0.6912, 0.3671, 0.9232], ["O", 0.6307, 0.1779, 0.7269], ["Hf", 0.2569, 0.3149, 0.8238], ["Hf", 0.534, 0.5138, 0.8859], ["Be", 0.8367, 0.9883, 0.7562], ["O", 0.5425, 0.2454, 0.8421], ["O", 0.005, 0.0082, 0.9625], ["O", 0.2199, 0.2171, 0.7236], ["O", 0.1728, 0.3077, 0.6729], ["O", 0.8521, 0.004, 0.7931], ["O", 0.3686, 0.3127, 0.9021], ["O", 0.0741, 0.8397, 0.8561], ["Hf", 0.6282, 0.6445, 0.7097], ["O", 0.5771, 0.2043, 0.9102], ["O", 0.4492, 0.4288, 0.8449], ["O", 0.4936, 0.9963, 0.9598], ["O", 0.9511, 0.4651, 0.8528], ["O", 0.6605, 0.83, 0.679], ["O", 0.3419, 0.1791, 0.6727], ["O", 0.6847, 0.8534, 0.7415], ["Hf", 0.4063, 0.1488, 0.8798], ["O", 0.791, 0.4675, 0.7937], ["Hf", 0.9624, 0.6365, 0.7067], ["O", 0.0217, 0.1939, 0.8361], ["Hf", 0.3187, 0.4176, 0.7481], ["O", 0.4624, 0.8696, 0.7358], ["O", 0.7193, 0.5518, 0.8573], ["O", 0.1651, 0.6415, 0.7228], ["O", 0.5152, 0.5284, 0.9629], ["Hf", 0.4978, 0.2433, 0.7085], ["Hf", 0.5999, 0.4286, 0.8134], ["O", 0.1656, 0.8191, 0.9623], ["Be", 0.5129, 0.7779, 0.8873], ["O", 0.7701, 0.9624, 0.9103], ["Hf", 0.4778, 0.0623, 0.8139], ["O", 0.67, 0.3751, 0.9613], ["O", 0.307, 0.6498, 0.6756], ["Be", 0.5054, 0.7623, 0.7554], ["O", 0.569, 0.2376, 0.7841], ["Be", 0.1667, 0.5404, 0.6945], ["O", 0.6239, 0.0059, 0.8141], ["O", 0.6594, 0.8166, 0.9618], ["O", 0.4512, 0.6172, 0.7342], ["Be", 0.2076, 0.7904, 0.8], ["O", 0.4846, 0.9844, 0.6783], ["O", 0.5163, 0.6642, 0.9101], ["Be", 0.0874, 0.9066, 0.8933], ["Be", 0.0533, 0.3608, 0.9432], ["Be", 0.5021, 0.6701, 0.9478], ["O", 0.1755, 0.72, 0.8915], ["Be", 0.2277, 0.8121, 0.8586], ["O", 0.8486, 0.9237, 0.8503], ["Hf", 0.1562, 0.0168, 0.755], ["O", 0.0221, 0.4714, 0.9601], ["O", 0.0102, 0.5073, 0.6756], ["O", 0.788, 0.1833, 0.8828], ["O", 0.1745, 0.4687, 0.7731], ["O", 0.253, 0.9912, 0.9089], ["Be", 0.3749, 0.6732, 0.8262], ["O", 0.5155, 0.7386, 0.8523], ["Hf", 0.2914, 0.8272, 0.9279], ["Hf", 0.294, 0.854, 0.7116], ["O", 0.8089, 0.6735, 0.9631], ["Hf", 0.9264, 0.1119, 0.8806], ["O", 0.2469, 0.4969, 0.8323], ["Hf", 0.8819, 0.668, 0.7758], ["O", 0.1192, 0.398, 0.7192], ["O", 0.7126, 0.6644, 0.7998], ["O", 0.9758, 0.0145, 0.7378], ["Hf", 0.1949, 0.1948, 0.931], ["O", 0.3592, 0.6824, 0.9594], ["O", 0.3321, 0.049, 0.7274], ["O", 0.2327, 0.1417, 0.8503], ["O", 0.0426, 0.0287, 0.9027], ["O", 0.8092, 0.1592, 0.9598], ["O", 0.0649, 0.6561, 0.7895], ["O", 0.2896, 0.9482, 0.789], ["O", 0.1659, 0.1485, 0.7911], ["Hf", 0.0407, 0.9854, 0.828], ["O", 0.3163, 0.174, 0.9628], ["Hf", 0.6485, 0.9974, 0.7119], ["O", 0.3692, 0.9735, 0.855], ["Be", 0.6606, 0.5225, 0.9519], ["O", 0.1509, 0.8119, 0.6752], ["O", 0.9152, 0.468, 0.7401], ["Hf", 0.6672, 0.8369, 0.8162], ["O", 0.1602, 0.3225, 0.9629], ["O", 0.6491, 0.3313, 0.6754], ["O", 0.0409, 0.0427, 0.6764], ["O", 0.8302, 0.1447, 0.6781], ["O", 0.0814, 0.8129, 0.7343], ["Be", 0.9114, 0.1572, 0.8075], ["Hf", 0.9071, 0.6077, 0.8797], ["O", 0.6656, 0.5044, 0.916], ["Hf", 0.0735, 0.4976, 0.8137], ["O", 0.9418, 0.7695, 0.9086], ["Be", 0.0916, 0.4948, 0.7439], ["O", 0.0568, 0.2771, 0.9117], ["O", 0.8294, 0.1335, 0.74], ["O", 0.9045, 0.2902, 0.7965], ["O", 0.8455, 0.4312, 0.9058], ["O", 0.0104, 0.8714, 0.7898], ["O", 0.5132, 0.4156, 0.7287], ["O", 0.5147, 0.5207, 0.6741], ["O", 0.4872, 0.891, 0.9046], ["Be", 0.8624, 0.3479, 0.8788], ["O", 0.4093, 0.396, 0.7879], ["Hf", 0.6558, 0.0703, 0.9248], ["Hf", 0.0017, 0.1812, 0.709], ["O", 0.4768, 0.7289, 0.7925], ["O", 0.253, 0.7287, 0.8284], ["O", 0.8295, 0.6642, 0.6757]]}, "definitions": "The barrier for holes is the channel's valence edge less the insulator's, and that for electrons is the insulator's conduction edge less the channel's. By our own rule, the glass's valence edge passes over one filled level for every 20 anions, which in oxides usually puts it 0.2 to 0.7 eV under the highest, and with nitrogen can put it further. Its conduction edge passes over up to as many empty levels that are spread over fewer than ten atoms.", "run_times": ["r²SCAN and HSE06 on the channel's crystal (8 atoms): 8 s on 16 vCPUs (Intel Xeon).", "melt, quench and vibrations of the glass with PET-MAD, 6 runs (112 atoms): 1,056 to 1,323 s each on 4 vCPUs (Intel Xeon).", "r²SCAN relaxation of the glass in the DFT code, 6 runs (112 atoms): 329 to 565 s each on 16 vCPUs (Intel Xeon).", "levels of the glass in the DFT code, once with HSE06 and twice with dielectric-dependent PBE0, 6 runs (112 atoms): 555 to 1,049 s each on 16 vCPUs (Intel Xeon).", "melt and quench of the insulator on the channel with PET-MAD, 10 runs (284 atoms): 1,128 to 2,516 s each on 16 vCPUs (AMD EPYC).", "r²SCAN relaxation of the stack in the DFT code, 10 runs (380 atoms): 295 to 687 s each on 16 vCPUs (Intel Xeon)."]}